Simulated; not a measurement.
{"material": "amorphous Si₇₁P₁₅Zr₁₄ oxide", "nominal_atomic_percent": {"O": 67.48, "P": 4.88, "Si": 23.09, "Zr": 4.55}, "how_its_cells_were_made": "The learned potential PET-MAD-S 1.6 cooled 6 melts of about 100 atoms (starting temperature 4400 to 4500 K) at 96 to 99 K/ps, with its pressure corrected to DFT's, to 45% of their starting temperature, and then to 300 K in a few ps. VASP, in r²SCAN+rVV10 without spin, then relaxed each glass's atoms and volume at 0 K. Springs kept the hot anions from pairing. So fast a quench leaves more disorder than a real glass has, and the composition may really crystallise or unmix.", "cell": "Number 2 of 6. One cell's values scatter about the glass's.", "atoms_in_the_cell": {"O": 69, "P": 6, "Si": 23, "Zr": 4}, "structure": {"method": "A learned potential's quench, last relaxed in r²SCAN+rVV10 by our DFT code.", "cubic_cell_side_angstrom": 11.177, "positions_angstrom": {"O": [[7.8, 10.29, 8.79], [3.2, 8.03, 11.13], [2.14, 2.41, 3.24], [4.11, 1.0, 3.89], [3.93, 3.38, 8.14], [7.13, 5.42, 10.88], [4.33, 7.18, 1.95], [7.82, 7.76, 9.76], [11.1, 9.04, 3.45], [8.51, 3.51, 9.71], [7.68, 0.74, 10.66], [0.63, 0.51, 7.06], [6.15, 2.78, 10.56], [10.95, 6.55, 3.25], [2.36, 7.07, 4.2], [9.0, 8.5, 7.5], [4.25, 8.66, 6.26], [0.54, 2.73, 5.48], [6.32, 3.29, 2.98], [9.84, 10.28, 10.42], [4.43, 7.0, 8.05], [7.5, 1.79, 7.96], [6.41, 8.48, 7.56], [3.47, 2.32, 1.0], [0.92, 2.08, 1.1], [4.79, 6.58, 4.65], [10.27, 4.82, 5.21], [0.89, 0.2, 9.72], [8.7, 6.01, 6.83], [7.65, 4.12, 5.38], [0.44, 8.97, 8.84], [2.99, 9.89, 4.04], [8.37, 2.71, 1.22], [5.59, 7.6, 11.0], [1.54, 2.54, 8.22], [4.63, 10.21, 2.31], [3.04, 0.42, 8.5], [5.72, 2.68, 6.43], [9.55, 1.33, 5.72], [1.15, 6.89, 10.03], [9.46, 3.51, 7.3], [0.84, 9.09, 0.21], [4.48, 9.45, 8.75], [6.97, 5.92, 3.15], [0.39, 0.28, 4.46], [6.36, 4.37, 8.55], [8.15, 1.39, 3.32], [5.21, 0.47, 10.22], [1.94, 7.42, 7.58], [1.57, 6.74, 1.57], [10.8, 6.72, 8.13], [4.04, 5.59, 11.14], [5.44, 0.31, 7.55], [8.74, 7.78, 3.73], [10.47, 3.11, 3.25], [6.33, 8.5, 3.35], [2.96, 2.25, 5.93], [7.79, 7.52, 1.25], [10.36, 0.08, 2.12], [7.07, 0.53, 5.59], [9.65, 1.26, 8.99], [2.41, 0.28, 2.11], [10.55, 7.66, 5.63], [6.2, 1.23, 1.32], [9.13, 10.44, 4.31], [2.28, 4.76, 6.65], [5.05, 5.08, 6.42], [1.33, 4.75, 3.71], [4.13, 3.81, 4.2]], "P": [[6.27, 1.31, 10.98], [4.85, 8.39, 7.63], [2.31, 1.88, 1.75], [4.29, 6.95, 0.43], [0.88, 7.48, 8.61], [3.57, 10.93, 3.09]], "Si": [[8.83, 2.57, 8.42], [6.45, 1.32, 6.84], [1.37, 6.3, 3.18], [0.13, 3.89, 4.39], [8.78, 0.05, 9.65], [4.51, 11.09, 8.77], [5.28, 3.9, 7.46], [3.38, 2.44, 4.36], [0.02, 1.22, 5.72], [7.22, 2.26, 2.27], [7.03, 4.09, 9.99], [7.42, 7.42, 2.87], [8.97, 4.55, 6.13], [9.76, 7.21, 6.94], [10.58, 10.54, 3.55], [1.49, 0.92, 8.38], [0.24, 9.96, 10.16], [7.12, 7.04, 11.05], [10.29, 7.76, 4.03], [8.43, 0.64, 4.75], [7.74, 8.71, 8.46], [1.65, 7.66, 0.25], [2.6, 3.27, 7.19]], "Zr": [[5.95, 4.74, 4.37], [10.17, 1.99, 1.76], [3.41, 6.37, 6.17], [4.39, 8.28, 3.63]]}}, "density": {"method": "The volume that VASP's r²SCAN+rVV10 gave after the learned potential's quench.", "known_error": "It was 4% from the measured density (root mean square) in 45 oxide glasses and dense films.", "g_per_cm3": 2.74}, "thermal_conductivity": {"method": "Calculated by the harmonic theory of Allen and Feldman, in r²SCAN+rVV10 without spin, by our plane-wave PAW DFT code. That relaxed the cell's atoms again at its volume, to 0.003 eV/Å, and found its force constants by perturbation theory, at 500 eV and Γ. They were interpolated to 4×4×4 wavevectors, with the long-ranged forces of the Born charges. A mode's diffusivity sums its couplings to the others by the heat flux, and we gave that sum's delta function a Gaussian's standard deviation of 1.5 meV, which is four spacings of the lower half of the modes. The modes have Bose–Einstein statistics, and the structure is frozen at every temperature. Anharmonicity, the long free paths of sound waves, any electrons' heat and a film's interfaces are left out.", "known_error": "It usually reads low, and it failed its check on films. For about 55 bulk oxide glasses at room temperature, it gave a median 0.8 of the measured value, and 0.65 to 1.1 for eight in ten. About a quarter of those were measured as diffusivities, which we multiplied by our own heat capacities. For 19 oxide and nitride films the median was 0.8 too, but that range was 0.5 to 1.6, and it predicted the changes between one laboratory's films no better than assuming none. In–Zn and In–Ga–Zn oxides read 0.45 to 0.75, and no oxide of Hf or Zr could be checked. Other temperatures are nearly unchecked, and the cold values can be much lower still, as Si₃N₄'s was at 100 K.", "at_300_k_w_per_m_k": 0.817, "along_x_y_and_z_at_300_k_w_per_m_k": [0.876, 0.86, 0.717], "by_temperature_w_per_m_k": {"100 K": 0.411, "150 K": 0.568, "200 K": 0.677, "250 K": 0.757, "300 K": 0.817, "400 K": 0.902, "500 K": 0.956, "600 K": 0.992}}, "dielectric_response": {"method": "Perturbation theory in r²SCAN+rVV10 by our DFT code, on a shifted 2×2×2 mesh, with the ions' part from the harmonic modes at Γ. One soft mode can dominate that part in a cell.", "known_error": "These weren't themselves checked against measurements. In 356 oxide cells both constants were a median 2% above those of a method in VASP, whose static constant erred by about 25% against measured oxides. That one was 1.6 to 1.8 times too high for five of nine films with much La or Zr, and only 0.4 to 0.6 of the four highest measured constants, those of Nb₂O₅, SrTa₂O₆, LaLuO₃ and a bismuth borate.", "electronic_dielectric_constant": 2.48, "static_dielectric_constant": 5.22, "mean_born_charges_e": {"O": -1.68, "P": 3.54, "Si": 3.34, "Zr": 4.43}}, "run_times": ["r²SCAN+rVV10 relaxation, perturbation theory with a field and Allen–Feldman sums in our DFT code (102 atoms): 532 s on 16 vCPUs (AMD EPYC)."]}